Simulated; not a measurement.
{"case": "Be in place of Al, Ga or In at the interface of In₀.₅Al₀.₅P on In₀.₅Ga₀.₅P(001)", "method": "The results below are calculated by density functional theory, and not measured. Each follows the name of its functional. The learned potential PET-MAD relaxed 144 starting structures. From its lowest and displacements of the best, r²SCAN in our DFT code (PAW, 500 eV, Gaussian smearing of 0.1 eV) relaxed 23 to 0.02 eV/Å on a shifted 3×3 k-mesh, and gave the listed sites' values on 7×7. The cell keeps the clean superlattice's size. HSE06, also in our DFT code, ran on the whole cell at r²SCAN's structures. Its value is its difference from r²SCAN on 3×3, added to r²SCAN's. Taking that on 2×2 instead moves the energies and shifts that are given by up to 0.01 eV. For 4 of HSE06's sites our DFT code warned that a state with a gap or unpaired electrons might lie lower, which wasn't pursued. Band edges are the bulk crystal's in the same functional, placed in the cell by the potential at its atoms. For the lower density, only each region's lowest site, and any undistorted rival of a distorted one, were relaxed again by r²SCAN in a wider cell, with spin where they had it and values on 4×4. The meshes leave a change of under about 0.03 eV between the densities unresolved. A site has spin only where a moment is given. Nothing has spin–orbit coupling.", "check_against_measurements": "Eight partition energies, of B, P and As between Si or Ge and SiGe and of Be and Zn at junctions on GaAs and InP, were compared with values worked out from measured concentrations, after scaling to the measured alloy where that differed. r²SCAN had the preferred side right in all eight and missed them by 0.05 eV (root mean square), and HSE06 by 0.07 eV, against 0.12 eV for guessing no preference. Arsenic was tested only against Ge, and the values on Si are means over two ordered alloys, of which that with 25% Ge gave P no preference. No measurement tested the segregation energies to the interface itself, the shifts, the offsets, any interstitial, any other dopant or host, or any other sort of junction.", "numerical_checks": "In 13 cases at such junctions, r²SCAN single points in VASP came within 0.02 eV of our DFT code's for one segregation energy each and any shift, and a finer k-mesh moved those by up to 0.02 eV. A longer search found no lower site for that energy. In eight more, with Li, Na, Cu, Br, Tl, Pb, Sc and Cd, r²SCAN in VASP came within 0.03 eV.", "limits": "This is one ordered interface at 0 K, with one dopant atom in each cell. It has no steps, dislocations, vacancies, clusters or second phases, which can dominate a real sample, and nothing tests whether so much of the dopant would dissolve.", "interface": "Calculated figures here are r²SCAN's, unless another method is named. The cell is a coherent (001) superlattice of 28 Å of In₀.₅Ga₀.₅P and 28 Å of In₀.₅Al₀.₅P, in the zinc-blende structure, at r²SCAN's lattice constant of In₀.₅Ga₀.₅P (a = 5.679 Å). The In₀.₅Al₀.₅P is compressed by 0.1% in the plane. The In₀.₅Ga₀.₅P is an ordered stand-in for the random alloy, in which every P has two In and two Ga neighbours. Its cations have the CuAu order, along an axis in the interface's plane. The In₀.₅Al₀.₅P is an ordered stand-in for the random alloy, in which every P has two In and two Al neighbours. Its cations have the CuAu order, along an axis in the interface's plane. The two crystals share a plane of P at each interface, which is counted with the crystal below it. The atoms and the period were relaxed in r²SCAN from the ideal lattice's sites. No intermixed or stepped interface was tried, and there are no dislocations.", "definitions": "The segregation energy is that of the cell with Be on the lowest site found at the interface, less that with it on the lowest found in one side's interior, both in place of Al, Ga or In. It is negative where the dopant prefers the interface, which reaches from about 4.5 Å under the boundary to 3.6 Å over it. The boundary is the height at which In₀.₅Ga₀.₅P, below, meets In₀.₅Al₀.₅P. The energies in sites count from that lowest site at the interface. Every cell is neutral and has one dopant, so in an interior too the dopants form a sheet. Its carriers can pass to the other side, 1 to 2 nm away, so that reference isn't a bulk crystal's at a set Fermi level. The shift is the rise that the dopant gives to the bands of In₀.₅Al₀.₅P against those of In₀.₅Ga₀.₅P, from the electrostatic potential at each side's deep atoms, followed along its slope to the boundary. Only one of the cell's two interfaces is doped. An offset is the edge of In₀.₅Al₀.₅P less that of In₀.₅Ga₀.₅P. Sites that replace different atoms are compared at the chemical potentials that the crystals InP, GaP and AlP set. It wasn't tried in place of P or as an interstitial, where it may lie lower.", "dopant_density_in_1e14_per_cm2": 1.55, "segregation_energy_eV": {"from the interior of In₀.₅Ga₀.₅P": {"r2SCAN": 0.03, "HSE06": 0.03}, "from the interior of In₀.₅Al₀.₅P": {"r2SCAN": -0.19, "HSE06": -0.18}}, "band_offset_shift_eV": {"r2SCAN": null, "HSE06": null}, "lowest_site_at_the_interface": {"relaxed_in": "r2SCAN", "place": "the fourth atomic layer of In₀.₅Ga₀.₅P", "sort": "in place of Ga", "height_over_the_boundary_A": -4.3, "neighbours": "4 P at 2.24 Å", "replaces_atom": 67}, "partition_energy_eV": {"inside In₀.₅Al₀.₅P less inside In₀.₅Ga₀.₅P": {"r2SCAN": 0.22, "HSE06": 0.21}}, "band_offsets_eV": {"r2SCAN": {"clean": {"valence": -0.23, "conduction": 0.32}}, "HSE06": {"clean": {"valence": -0.23, "conduction": 0.28}}}, "at_a_lower_density_in_r2SCAN": {"dopant_density_in_1e14_per_cm2": 0.78, "segregation_energy_eV": {"from the interior of In₀.₅Ga₀.₅P": 0.03, "from the interior of In₀.₅Al₀.₅P": -0.19}, "band_offset_shift_eV": null, "neighbours_at_the_interface": "4 P at 2.24 to 2.25 Å"}, "sites": [{"relaxed_in": "r2SCAN", "place": "the interior of In₀.₅Ga₀.₅P", "sort": "in place of In", "height_over_the_boundary_A": -15.6, "neighbours": "4 P at 2.25 to 2.26 Å", "replaces_atom": 33, "counts_as_the_interface": false, "energy_eV": {"r2SCAN": 0.02}}, {"relaxed_in": "r2SCAN", "place": "the interior of In₀.₅Ga₀.₅P", "sort": "in place of Ga", "height_over_the_boundary_A": -15.6, "neighbours": "4 P at 2.24 Å", "replaces_atom": 35, "counts_as_the_interface": false, "energy_eV": {"r2SCAN": -0.03, "HSE06": -0.03}}, {"relaxed_in": "r2SCAN", "place": "the eighth atomic layer of In₀.₅Ga₀.₅P", "sort": "in place of Ga", "height_over_the_boundary_A": -9.9, "neighbours": "4 P at 2.24 Å", "replaces_atom": 51, "counts_as_the_interface": false, "energy_eV": {"r2SCAN": -0.03}}, {"relaxed_in": "r2SCAN", "place": "the fourth atomic layer of In₀.₅Ga₀.₅P", "sort": "in place of Ga", "height_over_the_boundary_A": -4.3, "neighbours": "4 P at 2.24 Å", "replaces_atom": 67, "counts_as_the_interface": true, "energy_eV": {"r2SCAN": 0.0, "HSE06": 0.0}, "band_offset_shift_eV": {"r2SCAN": null, "HSE06": null}}, {"relaxed_in": "r2SCAN", "place": "the fourth atomic layer of In₀.₅Ga₀.₅P", "sort": "in place of In", "height_over_the_boundary_A": -4.3, "neighbours": "4 P at 2.26 Å", "replaces_atom": 65, "counts_as_the_interface": true, "energy_eV": {"r2SCAN": 0.06}, "band_offset_shift_eV": {"r2SCAN": null}}, {"relaxed_in": "r2SCAN", "place": "the second atomic layer of In₀.₅Ga₀.₅P", "sort": "in place of Ga", "height_over_the_boundary_A": -1.4, "neighbours": "4 P at 2.24 Å", "replaces_atom": 75, "counts_as_the_interface": true, "energy_eV": {"r2SCAN": 0.03, "HSE06": 0.03}, "band_offset_shift_eV": {"r2SCAN": null, "HSE06": null}}, {"relaxed_in": "r2SCAN", "place": "the first atomic layer of In₀.₅Al₀.₅P", "sort": "in place of Al", "height_over_the_boundary_A": 1.4, "neighbours": "4 P at 2.24 to 2.25 Å", "replaces_atom": 83, "counts_as_the_interface": true, "energy_eV": {"r2SCAN": 0.1}, "band_offset_shift_eV": {"r2SCAN": null}}, {"relaxed_in": "r2SCAN", "place": "the interior of In₀.₅Al₀.₅P", "sort": "in place of In", "height_over_the_boundary_A": 12.8, "neighbours": "4 P at 2.26 Å", "replaces_atom": 113, "counts_as_the_interface": false, "energy_eV": {"r2SCAN": 0.29}}, {"relaxed_in": "r2SCAN", "place": "the interior of In₀.₅Al₀.₅P", "sort": "in place of Al", "height_over_the_boundary_A": 12.8, "neighbours": "4 P at 2.24 to 2.25 Å", "replaces_atom": 115, "counts_as_the_interface": false, "energy_eV": {"r2SCAN": 0.19, "HSE06": 0.18}}], "change_in_an_electrons_potential_energy": {"about": "In r²SCAN, with the dopant on that lowest site: the median over the other atoms in slices of 4 Å, against the deep atoms of In₀.₅Ga₀.₅P.", "height_over_the_boundary_A": [-26, -22, -18, -14, -10, -6, -1, 2, 6, 10, 14, 18, 22, 26, 28], "eV": [-0.04, -0.04, -0.04, -0.02, 0.07, 0.23, 0.26, 0.14, 0.09, 0.06, 0.04, 0.01, 0.0, -0.02, -0.03]}, "why_null": ["For r²SCAN's shift, HSE06's shift, the lower density's shift and a shift in sites: the doped cell has a partly filled band or bent bands, so that the shift depends on where it's read."], "structures": {"about": "Cartesian positions in Å, both relaxed in r²SCAN. The doped one has the lowest site at the interface, and began from PET-MAD's relaxed structure. Atoms count from 1.", "cell": [[8.032, 0.0, 0.0], [0.0, 8.032, 0.0], [0.0, 0.0, 56.7948]], "boundary_z": 27.65, "clean": ["In 0.000 -0.001 0.709", "In 4.016 4.017 0.709", "Ga 4.015 0.001 0.718", "Ga 0.000 4.015 0.718", "P 2.092 -0.088 2.131", "P 6.108 3.928 2.131", "P 5.939 0.087 2.131", "P 1.923 4.103 2.131", "In 2.006 2.008 3.546", "In 6.024 6.024 3.546", "Ga 2.008 6.024 3.549", "Ga 6.022 2.008 3.549", "P 4.099 1.923 4.965", "P 0.085 5.938 4.965", "P 3.931 6.111 4.965", "P -0.088 2.094 4.965", "In -0.001 0.000 6.382", "In 4.013 4.017 6.383", "Ga 4.015 0.001 6.382", "Ga -0.002 4.016 6.383", "P 2.093 -0.084 7.800", "P 6.108 3.932 7.800", "P 5.936 0.088 7.800", "P 1.920 4.103 7.800", "In 2.003 2.009 9.218", "In 6.021 6.026 9.218", "Ga 2.006 6.026 9.217", "Ga 6.019 2.010 9.217", "P 4.098 1.927 10.635", "P 0.083 5.941 10.635", "P 3.927 6.114 10.635", "P -0.090 2.097 10.635", "In -0.005 0.003 12.053", "In 4.010 4.020 12.053", "Ga 4.011 0.005 12.052", "Ga -0.005 4.019 12.052", "P 2.089 -0.079 13.470", "P 6.104 3.936 13.470", "P 5.933 0.092 13.470", "P 1.916 4.108 13.471", "In 2.001 2.014 14.888", "In 6.017 6.030 14.887", "Ga 2.002 6.031 14.888", "Ga 6.017 2.014 14.887", "P 4.095 1.931 16.305", "P 0.079 5.945 16.305", "P 3.924 6.118 16.305", "P -0.093 2.101 16.305", "In -0.006 0.007 17.723", "In 4.009 4.025 17.724", "Ga 4.009 0.009 17.723", "Ga -0.008 4.023 17.723", "P 2.088 -0.077 19.141", "P 6.103 3.939 19.141", "P 5.931 0.095 19.140", "P 1.914 4.110 19.140", "In 2.003 2.016 20.559", "In 6.019 6.033 20.559", "Ga 2.002 6.032 20.558", "Ga 6.018 2.016 20.558", "P 4.097 1.931 21.976", "P 0.081 5.945 21.976", "P 3.924 6.117 21.976", "P -0.092 2.100 21.976", "In -0.002 0.006 23.395", "In 4.012 4.024 23.395", "Ga 4.012 0.008 23.391", "Ga -0.005 4.022 23.392", "P 2.093 -0.081 24.811", "P 6.108 3.936 24.811", "P 5.933 0.088 24.809", "P 1.916 4.102 24.810", "In 2.009 2.010 26.233", "In 6.024 6.029 26.233", "Ga 2.007 6.026 26.224", "Ga 6.024 2.011 26.223", "P 4.107 1.921 27.649", "P 0.090 5.936 27.649", "P 3.925 6.110 27.648", "P -0.090 2.093 27.648", "In 0.003 -0.001 29.070", "In 4.018 4.015 29.071", "Al 4.018 -0.002 29.066", "Al 0.001 4.014 29.065", "P 2.102 -0.095 30.490", "P 6.117 3.923 30.490", "P 5.936 0.083 30.490", "P 1.918 4.098 30.490", "In 2.013 2.001 31.914", "In 6.028 6.019 31.915", "Al 2.011 6.017 31.911", "Al 6.028 2.003 31.911", "P 4.112 1.911 33.335", "P 0.095 5.926 33.335", "P 3.929 6.106 33.335", "P -0.086 2.091 33.335", "In 0.005 -0.007 34.757", "In 4.020 4.008 34.758", "Al 4.022 -0.008 34.756", "Al 0.004 4.008 34.757", "P 2.104 -0.099 36.179", "P 6.119 3.917 36.179", "P 5.939 0.081 36.179", "P 1.922 4.098 36.180", "In 2.014 1.999 37.602", "In 6.029 6.015 37.602", "Al 2.014 6.016 37.601", "Al 6.029 1.999 37.601", "P 4.112 1.910 39.024", "P 0.096 5.926 39.024", "P 3.931 6.107 39.024", "P -0.085 2.091 39.024", "In 0.004 -0.007 40.446", "In 4.019 4.009 40.446", "Al 4.021 -0.008 40.447", "Al 0.003 4.009 40.446", "P 2.103 -0.096 41.868", "P 6.117 3.920 41.868", "P 5.938 0.085 41.869", "P 1.921 4.101 41.868", "In 2.010 2.003 43.290", "In 6.026 6.019 43.291", "Al 2.010 6.019 43.290", "Al 6.027 2.003 43.291", "P 4.109 1.914 44.712", "P 0.092 5.930 44.712", "P 3.928 6.111 44.713", "P -0.088 2.096 44.714", "In 0.000 -0.004 46.135", "In 4.015 4.013 46.134", "Al 4.017 -0.002 46.135", "Al 0.000 4.014 46.135", "P 2.098 -0.090 47.557", "P 6.114 3.926 47.557", "P 5.935 0.091 47.558", "P 1.918 4.107 47.557", "In 2.007 2.008 48.979", "In 6.024 6.025 48.979", "Al 2.008 6.024 48.980", "Al 6.024 2.009 48.980", "P 4.106 1.918 50.401", "P 0.090 5.934 50.402", "P 3.926 6.117 50.402", "P -0.091 2.101 50.402", "In 0.000 0.001 51.822", "In 4.015 4.017 51.822", "Al 4.016 0.002 51.826", "Al -0.001 4.018 51.826", "P 2.096 -0.091 53.247", "P 6.112 3.926 53.247", "P 5.935 0.094 53.246", "P 1.919 4.109 53.246", "In 2.008 2.009 54.666", "In 6.023 6.026 54.666", "Al 2.007 6.025 54.671", "Al 6.024 2.010 54.672", "P 4.102 1.918 56.089", "P 0.085 5.933 56.088", "P 3.929 6.115 56.088", "P -0.087 2.098 56.088"], "doped": ["In -0.001 0.000 0.727", "In 4.015 4.016 0.727", "Ga 4.015 0.000 0.736", "Ga -0.001 4.016 0.736", "P 2.091 -0.087 2.155", "P 6.107 3.929 2.154", "P 5.939 0.088 2.154", "P 1.923 4.104 2.154", "In 2.007 2.009 3.573", "In 6.023 6.024 3.573", "Ga 2.007 6.024 3.576", "Ga 6.023 2.009 3.576", "P 4.100 1.923 4.997", "P 0.084 5.939 4.997", "P 3.930 6.111 4.997", "P -0.086 2.095 4.997", "In -0.001 0.001 6.418", "In 4.015 4.017 6.417", "Ga 4.015 0.001 6.417", "Ga -0.001 4.017 6.419", "P 2.093 -0.084 7.839", "P 6.108 3.932 7.840", "P 5.937 0.087 7.839", "P 1.922 4.103 7.840", "In 2.008 2.009 9.262", "In 6.023 6.026 9.261", "Ga 2.008 6.026 9.261", "Ga 6.023 2.009 9.261", "P 4.102 1.923 10.684", "P 0.085 5.941 10.681", "P 3.929 6.112 10.684", "P -0.086 2.095 10.682", "In 0.000 0.002 12.105", "In 4.016 4.018 12.106", "Ga 4.015 0.002 12.109", "Ga 0.000 4.018 12.102", "P 2.092 -0.084 13.528", "P 6.112 3.934 13.523", "P 5.940 0.088 13.528", "P 1.920 4.103 13.523", "In 2.004 2.012 14.951", "In 6.028 6.025 14.952", "Ga 2.005 6.022 14.950", "Ga 6.026 2.014 14.950", "P 4.102 1.929 16.361", "P 0.088 5.934 16.373", "P 3.930 6.110 16.361", "P -0.088 2.101 16.372", "In 0.001 0.002 17.792", "In 4.015 4.020 17.794", "Ga 4.016 0.004 17.782", "Ga -0.001 4.016 17.816", "P 2.099 -0.083 19.192", "P 6.100 3.936 19.218", "P 5.933 0.091 19.191", "P 1.931 4.104 19.218", "In 2.054 2.000 20.643", "In 5.980 6.041 20.643", "Ga 2.046 6.036 20.642", "Ga 5.987 2.004 20.641", "P 4.111 1.823 22.085", "P 0.084 5.955 21.997", "P 3.923 6.218 22.083", "P -0.082 2.086 21.997", "In 0.000 0.005 23.460", "In 4.014 4.021 23.346", "Be 4.015 0.006 23.393", "Ga -0.002 4.020 23.393", "P 2.204 -0.087 24.705", "P 6.102 3.941 24.793", "P 5.828 0.096 24.704", "P 1.927 4.099 24.793", "In 2.017 1.965 26.158", "In 6.015 6.074 26.158", "Ga 2.016 6.065 26.148", "Ga 6.013 1.975 26.148", "P 4.107 1.921 27.601", "P 0.091 5.948 27.577", "P 3.924 6.117 27.600", "P -0.092 2.087 27.576", "In 0.000 0.001 29.007", "In 4.015 4.018 29.008", "Al 4.015 0.002 29.014", "Al -0.002 4.017 28.985", "P 2.095 -0.091 30.442", "P 6.119 3.926 30.430", "P 5.935 0.089 30.441", "P 1.910 4.104 30.430", "In 2.004 2.010 31.858", "In 6.025 6.021 31.859", "Al 2.004 6.020 31.859", "Al 6.024 2.009 31.858", "P 4.105 1.917 33.286", "P 0.089 5.930 33.290", "P 3.924 6.110 33.286", "P -0.092 2.098 33.290", "In -0.001 -0.002 34.712", "In 4.014 4.013 34.712", "Al 4.015 -0.002 34.709", "Al -0.002 4.014 34.715", "P 2.098 -0.093 36.139", "P 6.112 3.923 36.142", "P 5.932 0.088 36.139", "P 1.917 4.104 36.142", "In 2.007 2.005 37.565", "In 6.022 6.022 37.565", "Al 2.007 6.022 37.566", "Al 6.022 2.005 37.566", "P 4.105 1.914 38.993", "P 0.089 5.931 38.993", "P 3.924 6.112 38.993", "P -0.091 2.095 38.993", "In -0.001 -0.003 40.418", "In 4.015 4.013 40.417", "Al 4.015 -0.003 40.419", "Al -0.001 4.013 40.418", "P 2.097 -0.093 41.846", "P 6.113 3.923 41.845", "P 5.933 0.088 41.845", "P 1.916 4.104 41.845", "In 2.007 2.006 43.270", "In 6.023 6.021 43.270", "Al 2.007 6.021 43.270", "Al 6.023 2.006 43.270", "P 4.105 1.915 44.698", "P 0.089 5.931 44.698", "P 3.925 6.112 44.698", "P -0.091 2.096 44.698", "In -0.001 -0.002 46.122", "In 4.015 4.014 46.122", "Al 4.015 -0.002 46.123", "Al -0.001 4.013 46.123", "P 2.097 -0.093 47.550", "P 6.113 3.923 47.550", "P 5.933 0.089 47.550", "P 1.917 4.105 47.550", "In 2.007 2.006 48.974", "In 6.023 6.022 48.974", "Al 2.007 6.022 48.975", "Al 6.023 2.006 48.975", "P 4.105 1.915 50.402", "P 0.089 5.931 50.402", "P 3.925 6.114 50.402", "P -0.091 2.098 50.402", "In -0.001 -0.001 51.825", "In 4.015 4.015 51.825", "Al 4.015 -0.001 51.829", "Al -0.001 4.015 51.829", "P 2.096 -0.092 53.254", "P 6.112 3.923 53.254", "P 5.935 0.091 53.254", "P 1.919 4.107 53.254", "In 2.007 2.007 54.676", "In 6.023 6.023 54.676", "Al 2.007 6.023 54.682", "Al 6.023 2.007 54.682", "P 4.101 1.918 56.104", "P 0.085 5.934 56.104", "P 3.929 6.114 56.104", "P -0.087 2.098 56.104"]}, "run_times": ["r²SCAN relaxation in our DFT code, 24 runs (160 atoms): 140 to 372 s each on 16 vCPUs (AMD EPYC).", "search of the dopant's sites with the learned potential PET-MAD (160 atoms): 218 s on 16 vCPUs (Intel Xeon).", "r²SCAN single point in our DFT code, 22 runs (2 to 160 atoms): 5 to 222 s each on 16 vCPUs (AMD EPYC).", "r²SCAN single point in our DFT code, 14 runs (160 to 320 atoms): 246 to 586 s each on 32 vCPUs (AMD EPYC).", "HSE06 single point in our DFT code, 9 runs (160 atoms): 97 to 349 s each on 32 vCPUs (AMD EPYC).", "HSE06 single point in our DFT code, 3 runs (2 to 160 atoms): 8 to 191 s each on 16 vCPUs (AMD EPYC).", "r²SCAN relaxation in our DFT code, 4 runs (320 atoms): 130 to 255 s each on 32 vCPUs (AMD EPYC).", "r²SCAN band edges of a bulk crystal in our DFT code, 4 runs (8 atoms): 6 to 13 s each on 16 vCPUs (AMD EPYC).", "HSE06 band edges of a bulk crystal in our DFT code, 2 runs (8 atoms): 25 to 29 s each on 16 vCPUs (AMD EPYC)."]}